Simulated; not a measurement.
{"material": "C2/m Nb₆C₅(110) on P6₃/mcm Y₅Ge₃(0001)", "family": "joints between two conductors", "design": {"substrate": "Y5Ge3", "film": "Nb6C5", "fit": 1}, "method": "One abrupt interface between two stoichiometric slabs in vacuum, at 0 K, with the film strained to the substrate. Indices are on the axes of each space group's standard setting. Each crystal was relaxed beforehand in r²SCAN+rVV10 in VASP. The learned potential PET-MAD ranked its faces and endings, and with D3 chose the arrangement, and but for magnetic metals and some other magnets set the film's thinning and inner displacements and each slab's far face, which DFT holds as they are. r²SCAN+rVV10 in our DFT code (PAW, 480 eV, dipole correction) relaxed up to 6 Å on each side of the interface, and the same atoms of each slab alone, for up to three pairs of endings. The values are those of the pair with the highest work of separation less the cost of its two cuts, which is the potential's less what the bare slabs gain in DFT.", "check_against_measurements": {"summary": "The works were compared with published values for 30 pairs. The 6 pairs of solid elements, whose values rest on estimated surface energies, were 0.27 J/m² off (root mean square), but the 24 of a metal on a carbide, nitride or boride, mostly measured as liquid drops and then raised by 28% (the median by which the solid metals' calculated surface energies exceed their liquids' measured surface tensions), were 1.3 J/m² too high on average, and their differences hardly beat predicting none (1.15 against 1.26 J/m²). The work functions of 41 faces, nearly all of elements, were 0.31 eV off, and 0.11 eV too low on average. Works between other compounds, and the distance, are unchecked. About a fifth of the library was added after this comparison: most of its magnets, ordered alloys and semimetals, every crystal of over 24 atoms, and those with Pr, Nd or a noble gas.", "properties": {"work of separation": {"bar": "missed, with an error in a change of 1.18 J/m², against a bar of 0.45 and 1.44 for predicting no change", "least_change_taken_as_resolved": "1.45 J/m²"}, "contact potential": {"bar": "missed, with an error in a change of 0.41 eV, against a bar of 0.30 and 0.82 for predicting no change", "least_change_taken_as_resolved": "0.45 eV"}}}, "warnings": ["Nothing tests how far the two crystals would react in time, or whether this interface could be grown. Other faces, endings or oxygen contents can give very different values."], "caution": "Some of these results are doubtful; see the notes after them.", "substrate": {"formula": "Y5Ge3", "space_group": "P6_3/mcm", "lattice_lengths_A": [8.473, 8.473, 6.415], "face": "(0001)", "cells_in_the_ending": 1, "outer_planes_before_relaxing": "Y₂, Y₃Ge₃ at 1.6 Å", "on_the_relaxed_bare_face": "each element's outermost atom lies at a depth of 0.0 Å for Y and 1.4 Å for Ge", "bare_work_function_eV": 2.43}, "film": {"formula": "Nb6C5", "space_group": "C2/m", "lattice_lengths_A": [5.478, 9.474, 5.469], "face": "(110)", "cells_in_the_ending": 1, "outer_planes_before_relaxing": "Nb, C at 0.4 Å, Nb at 0.8 Å, C at 1.1 Å", "on_the_relaxed_bare_face": "each element's outermost atom lies at a depth of 0.0 Å for Nb and 0.2 Å for C", "note": "The lattice lengths are the unstrained crystal's, and the bare levels the strained film's.", "bare_work_function_eV": 3.38}, "fit": "4 cells of Nb₆C₅(110) on 2 of Y₅Ge₃(0001), with [1-1-2] along [11-20], in 124.4 Å² and 196 atoms; the film is strained by +4.0% and +1.3% in the plane and −1.4% along its normal", "values": {"work_of_separation_J_per_m2": 3.38, "shortest_distance_across_A": 2.39, "contact_potential_eV": 0.95}, "standard_errors": {}, "definitions": {"work_of_separation_J_per_m2": "The energy to part the interface into two relaxed slabs, with the film still strained.", "shortest_distance_across_A": "The shortest distance between an atom of the substrate and one of the film.", "contact_potential_eV": "The film's work function less the substrate's, on the bare faces that join."}, "search": ["the learned potential PET-MAD, with D3's dispersion, relaxed 120 placings of 9 pairs of endings, and has a work of separation of 3.35 J/m² for this one", "Y₅Ge₃ ends, before relaxing and in one cell of its face, in Y₂, Y₃Ge₃ at 1.6 Å", "Nb₆C₅ ends, before relaxing and in one cell of its face, in Nb, C at 0.4 Å, Nb at 0.8 Å, C at 1.1 Å"], "other_endings": ["in the same DFT with Nb₆C₅ ending in Nb, C at 0.3 Å, NbC at 0.9 Å, Nb at 1.4 Å, which ranks 0.27 J/m² behind: contact potential +0.98 eV and work of separation 3.31 J/m², with a bare work function of 3.42 eV for Nb₆C₅ and C–Y nearest across (its joined cell's furthest atom, of Y, moved 1.65 Å; less sure, for a rearranged joined cell)", "in the same DFT with Y₅Ge₃ ending in Y₃Ge₃, Y₂ at 1.6 Å, which ranks 0.45 J/m² behind: contact potential −0.32 eV and work of separation 2.94 J/m², with a bare work function of 3.70 eV for Y₅Ge₃ and C–Y nearest across (its joined cell's furthest atom, of Ge, moved 2.10 Å; less sure, for a rearranged joined cell)"], "bonding": "shortest distance across 2.39 Å (C–Y, the film's atom first); contacts within 1.17 times their covalent radii and 0.7 Å of both atoms' shortest: C–Y 8.0 per nm² at 2.39–2.55 Å, Nb–Ge 3.2 per nm² at 2.74–3.11 Å, Nb–Y 4.8 per nm² at 3.07–4.12 Å", "structure": {"cell_A": [[8.473, 0.0, 0.0], [0.0, 14.676, 0.0], [0.0, 0.0, 38.4]], "symbols": "Y Y Y Ge Ge Ge Y Y Y Y Y Ge Ge Ge Y Y Y Y Y Ge Ge Ge Y Y Y Y Y Ge Ge Ge Y Y Y Y Y Ge Ge Ge Y Y Y Y Y Ge Ge Ge Y Y Y Y Y Ge Ge Ge Y Y Y Y Y Ge Ge Ge Y Y Nb C Nb C Nb C Nb C Nb C Nb Nb C Nb C Nb C Nb C Nb C Nb Nb C Nb C Nb C Nb C Nb C Nb Nb C Nb C Nb C Nb C Nb C Nb Nb C Nb C Nb C Nb C Nb C Nb Nb C Nb C Nb C Nb C Nb C Nb Nb C Nb C Nb C Nb C Nb C Nb Nb C Nb C Nb C Nb C Nb C Nb Nb C Nb C Nb C Nb C Nb C Nb Nb C Nb C Nb C Nb C Nb C Nb Nb C Nb C Nb C Nb C Nb C Nb Nb C Nb C Nb C Nb C Nb C Nb", "substrate_atoms": 64, "positions_from_the_learned_potential_A": [[5.39, 5.35, 6.82], [6.17, 14.68, 6.82], [1.15, 1.99, 6.82], [6.88, 2.75, 6.95], [3.18, 14.68, 6.95], [2.64, 4.58, 6.95], [8.47, 4.89, 8.21], [4.23, 2.45, 8.21], [7.43, 1.81, 9.91], [6.32, 7.34, 9.91], [3.19, 5.53, 9.91], [5.9, 4.46, 9.89], [0.92, 7.34, 9.89], [1.67, 2.88, 9.89], [4.24, 2.45, 11.5], [8.47, 4.89, 11.5], [5.26, 5.59, 13.14], [6.4, 14.62, 13.06], [1.03, 1.81, 12.94], [6.82, 2.89, 13.02], [3.32, 14.63, 13.05], [2.54, 4.49, 13.14], [8.37, 4.97, 14.82], [4.3, 2.55, 14.55], [7.31, 1.61, 16.03], [6.59, 6.89, 17.23], [3.12, 5.33, 16.67], [5.9, 4.14, 16.46], [1.05, 7.41, 16.42], [1.64, 2.82, 15.7], [3.69, 2.07, 17.71], [0.34, 3.28, 18.2], [1.15, 12.69, 6.82], [1.94, 7.34, 6.82], [5.38, 9.33, 6.82], [2.64, 10.09, 6.95], [7.41, 7.34, 6.95], [6.88, 11.92, 6.95], [4.23, 12.23, 8.21], [8.47, 9.78, 8.21], [3.2, 9.14, 9.91], [2.08, 0.0, 9.91], [7.43, 12.87, 9.91], [1.66, 11.8, 9.89], [5.15, 0.0, 9.89], [5.9, 10.22, 9.89], [-0.0, 9.78, 11.5], [4.24, 12.23, 11.5], [0.99, 12.88, 12.92], [2.17, 7.36, 13.31], [5.3, 9.11, 13.29], [2.56, 10.26, 13.11], [7.61, 7.35, 13.12], [6.8, 11.73, 13.1], [4.22, 12.01, 14.88], [0.07, 9.91, 14.88], [3.25, 9.31, 17.26], [1.9, 14.63, 15.81], [7.35, 12.97, 17.12], [1.77, 11.99, 17.01], [5.03, 0.01, 15.75], [6.01, 10.18, 16.51], [0.06, 9.86, 18.14], [4.2, 13.4, 18.09], [4.82, 8.34, 31.58], [4.31, 6.36, 31.33], [3.72, 4.19, 30.82], [3.21, 9.23, 30.7], [2.62, 7.1, 30.13], [6.17, 8.5, 29.92], [5.61, 6.26, 29.65], [4.94, 4.14, 29.17], [4.5, 9.22, 28.78], [3.76, 7.08, 28.41], [3.21, 5.01, 28.01], [1.85, 7.73, 27.27], [5.58, 9.3, 26.88], [4.85, 7.14, 26.46], [4.36, 4.91, 26.14], [3.79, 10.09, 25.7], [3.15, 7.84, 25.41], [2.5, 5.58, 25.12], [6.16, 7.09, 24.69], [5.68, 4.85, 24.37], [4.94, 10.05, 23.95], [4.43, 7.95, 23.57], [7.33, 7.01, 22.85], [2.55, 8.59, 22.43], [1.84, 6.43, 22.08], [5.57, 7.88, 21.73], [4.98, 5.76, 21.24], [4.42, 3.5, 20.91], [3.69, 8.52, 20.67], [3.15, 6.4, 20.15], [6.86, 7.84, 20.1], [6.23, 5.84, 19.44], [1.45, 7.16, 19.2], [0.59, 12.01, 31.58], [0.07, 10.03, 31.33], [7.96, 7.86, 30.82], [7.45, 12.9, 30.7], [6.86, 10.77, 30.13], [1.93, 12.17, 29.92], [1.37, 9.93, 29.65], [0.7, 7.81, 29.17], [0.26, 12.88, 28.78], [8.0, 10.75, 28.41], [7.45, 8.68, 28.01], [6.09, 11.4, 27.27], [1.35, 12.96, 26.88], [0.61, 10.81, 26.46], [0.13, 8.58, 26.14], [8.02, 13.76, 25.7], [7.38, 11.5, 25.41], [6.74, 9.25, 25.12], [1.93, 10.76, 24.69], [1.44, 8.52, 24.37], [0.71, 13.71, 23.93], [0.2, 11.62, 23.54], [3.07, 10.66, 22.8], [6.76, 12.27, 22.4], [6.04, 10.13, 22.06], [1.34, 11.53, 21.65], [0.75, 9.35, 21.23], [0.17, 7.14, 20.96], [7.91, 12.23, 20.64], [7.35, 10.06, 20.21], [2.55, 11.42, 19.92], [1.99, 9.24, 19.4], [5.68, 10.83, 19.2], [4.82, 1.0, 31.58], [4.31, 13.7, 31.33], [3.72, 11.52, 30.82], [3.21, 1.89, 30.7], [2.62, 14.44, 30.13], [6.17, 1.16, 29.92], [5.61, 13.6, 29.65], [4.94, 11.48, 29.17], [4.5, 1.88, 28.78], [3.76, 14.42, 28.41], [3.21, 12.34, 28.01], [1.85, 0.39, 27.27], [5.58, 1.96, 26.88], [4.85, 14.48, 26.46], [4.36, 12.25, 26.14], [3.79, 2.75, 25.7], [3.15, 0.5, 25.41], [2.5, 12.92, 25.12], [6.16, 14.43, 24.69], [5.68, 12.19, 24.37], [4.96, 2.7, 23.93], [4.45, 0.61, 23.54], [7.3, 14.33, 22.78], [2.52, 1.24, 22.42], [1.79, 13.78, 22.0], [5.61, 0.53, 21.61], [4.94, 13.03, 21.17], [4.34, 10.8, 20.92], [3.69, 1.2, 20.69], [3.07, 13.71, 20.16], [6.82, 0.52, 19.87], [6.19, 12.96, 19.36], [1.41, 14.6, 19.12], [0.59, 4.67, 31.58], [0.07, 2.69, 31.33], [7.96, 0.52, 30.82], [7.45, 5.56, 30.7], [6.86, 3.43, 30.13], [1.93, 4.83, 29.92], [1.37, 2.59, 29.65], [0.7, 0.47, 29.17], [0.26, 5.55, 28.78], [8.0, 3.41, 28.41], [7.45, 1.34, 28.01], [6.09, 4.06, 27.27], [1.35, 5.63, 26.88], [0.61, 3.48, 26.46], [0.13, 1.24, 26.14], [8.02, 6.42, 25.7], [7.38, 4.17, 25.41], [6.74, 1.91, 25.12], [1.93, 3.42, 24.69], [1.44, 1.19, 24.37], [0.72, 6.37, 23.95], [0.21, 4.28, 23.57], [3.09, 3.32, 22.81], [6.78, 4.93, 22.45], [6.07, 2.8, 21.99], [1.37, 4.2, 21.7], [0.73, 2.07, 21.19], [0.1, 14.51, 20.86], [7.97, 4.96, 20.72], [7.36, 2.79, 20.11], [2.65, 4.24, 20.02], [1.97, 2.01, 19.45], [5.74, 3.83, 19.17]], "relaxed_positions_A": [[5.39, 5.35, 6.82], [6.17, 14.68, 6.82], [1.15, 1.99, 6.82], [6.88, 2.75, 6.95], [3.18, 14.68, 6.95], [2.64, 4.58, 6.95], [8.47, 4.89, 8.21], [4.23, 2.45, 8.21], [7.43, 1.81, 9.91], [6.32, 7.34, 9.91], [3.19, 5.53, 9.91], [5.9, 4.46, 9.89], [0.92, 7.34, 9.89], [1.67, 2.88, 9.89], [4.24, 2.45, 11.5], [8.47, 4.89, 11.5], [5.28, 5.58, 13.14], [6.41, 14.62, 13.05], [1.03, 1.81, 12.93], [6.82, 2.89, 13.03], [3.34, 14.63, 13.05], [2.54, 4.48, 13.12], [8.38, 4.97, 14.85], [4.31, 2.52, 14.56], [7.31, 1.63, 16.0], [6.55, 6.93, 17.21], [3.14, 5.36, 16.64], [5.9, 4.13, 16.49], [1.03, 7.41, 16.43], [1.66, 2.85, 15.71], [3.71, 2.1, 17.73], [0.35, 3.21, 18.22], [1.15, 12.69, 6.82], [1.94, 7.34, 6.82], [5.38, 9.33, 6.82], [2.64, 10.09, 6.95], [7.41, 7.34, 6.95], [6.88, 11.92, 6.95], [4.23, 12.23, 8.21], [8.47, 9.78, 8.21], [3.2, 9.14, 9.91], [2.08, 0.0, 9.91], [7.43, 12.87, 9.91], [1.66, 11.8, 9.89], [5.15, 0.0, 9.89], [5.9, 10.22, 9.89], [0.0, 9.78, 11.5], [4.24, 12.23, 11.5], [1.0, 12.88, 12.94], [2.15, 7.36, 13.32], [5.29, 9.1, 13.31], [2.56, 10.26, 13.15], [7.61, 7.36, 13.13], [6.78, 11.72, 13.09], [4.26, 12.03, 14.89], [0.03, 9.9, 14.87], [3.28, 9.32, 17.24], [1.93, 14.66, 15.83], [7.38, 12.99, 17.18], [1.78, 12.01, 16.99], [5.04, 0.01, 15.77], [6.05, 10.19, 16.52], [0.06, 9.87, 18.15], [4.21, 13.44, 18.12], [4.83, 8.33, 31.62], [4.31, 6.35, 31.37], [3.72, 4.18, 30.86], [3.21, 9.22, 30.74], [2.62, 7.09, 30.17], [6.17, 8.49, 29.96], [5.61, 6.25, 29.68], [4.94, 4.13, 29.21], [4.5, 9.21, 28.82], [3.77, 7.07, 28.44], [3.21, 5.0, 28.05], [1.85, 7.72, 27.31], [5.58, 9.29, 26.92], [4.85, 7.14, 26.5], [4.37, 4.9, 26.18], [3.79, 10.08, 25.74], [3.15, 7.83, 25.45], [2.5, 5.57, 25.16], [6.17, 7.08, 24.72], [5.68, 4.84, 24.4], [4.95, 10.04, 23.97], [4.43, 7.95, 23.59], [7.32, 7.0, 22.88], [2.55, 8.59, 22.46], [1.82, 6.44, 22.1], [5.57, 7.87, 21.76], [4.97, 5.75, 21.27], [4.41, 3.49, 20.95], [3.7, 8.5, 20.66], [3.13, 6.4, 20.18], [6.83, 7.85, 20.12], [6.22, 5.88, 19.46], [1.44, 7.15, 19.19], [0.59, 12.0, 31.62], [0.07, 10.02, 31.37], [7.96, 7.85, 30.86], [7.45, 12.89, 30.74], [6.86, 10.76, 30.17], [1.93, 12.16, 29.96], [1.37, 9.92, 29.68], [0.7, 7.8, 29.21], [0.26, 12.88, 28.82], [8.0, 10.74, 28.44], [7.45, 8.67, 28.05], [6.09, 11.39, 27.31], [1.35, 12.96, 26.92], [0.61, 10.8, 26.5], [0.13, 8.57, 26.18], [8.03, 13.75, 25.74], [7.39, 11.49, 25.45], [6.74, 9.24, 25.16], [1.93, 10.75, 24.72], [1.45, 8.51, 24.4], [0.72, 13.7, 23.96], [0.21, 11.62, 23.58], [3.06, 10.65, 22.83], [6.77, 12.27, 22.44], [6.03, 10.12, 22.07], [1.34, 11.51, 21.69], [0.75, 9.35, 21.24], [0.15, 7.13, 20.98], [7.92, 12.21, 20.66], [7.35, 10.06, 20.24], [2.55, 11.41, 19.95], [1.99, 9.24, 19.44], [5.67, 10.84, 19.21], [4.83, 1.0, 31.62], [4.31, 13.69, 31.37], [3.72, 11.52, 30.86], [3.21, 1.88, 30.74], [2.62, 14.43, 30.17], [6.17, 1.15, 29.96], [5.61, 13.59, 29.68], [4.94, 11.47, 29.21], [4.5, 1.87, 28.82], [3.77, 14.41, 28.44], [3.21, 12.34, 28.05], [1.85, 0.38, 27.31], [5.58, 1.95, 26.92], [4.85, 14.47, 26.5], [4.37, 12.24, 26.18], [3.79, 2.74, 25.74], [3.15, 0.49, 25.45], [2.5, 12.91, 25.16], [6.17, 14.42, 24.72], [5.68, 12.18, 24.4], [4.97, 2.69, 23.96], [4.45, 0.61, 23.58], [7.3, 14.33, 22.82], [2.53, 1.24, 22.47], [1.78, 13.76, 22.0], [5.6, 0.52, 21.67], [4.95, 13.04, 21.22], [4.34, 10.8, 20.94], [3.7, 1.18, 20.71], [3.09, 13.71, 20.21], [6.82, 0.48, 19.93], [6.2, 12.98, 19.4], [1.43, 14.58, 19.14], [0.59, 4.66, 31.62], [0.07, 2.68, 31.37], [7.96, 0.51, 30.86], [7.45, 5.55, 30.74], [6.86, 3.43, 30.17], [1.93, 4.82, 29.96], [1.37, 2.58, 29.68], [0.7, 0.46, 29.21], [0.26, 5.54, 28.82], [8.0, 3.4, 28.44], [7.45, 1.33, 28.05], [6.09, 4.05, 27.31], [1.35, 5.62, 26.92], [0.61, 3.47, 26.5], [0.13, 1.23, 26.18], [8.03, 6.41, 25.74], [7.39, 4.16, 25.45], [6.74, 1.9, 25.16], [1.93, 3.41, 24.72], [1.45, 1.18, 24.4], [0.72, 6.36, 23.98], [0.21, 4.27, 23.6], [3.08, 3.32, 22.85], [6.79, 4.93, 22.49], [6.06, 2.78, 22.02], [1.36, 4.19, 21.74], [0.74, 2.05, 21.23], [0.11, 14.49, 20.89], [7.97, 4.94, 20.74], [7.38, 2.79, 20.16], [2.65, 4.24, 20.06], [1.99, 1.99, 19.49], [5.76, 3.84, 19.22]], "largest_force_eV_per_A": 0.03}, "notes_on_the_results": {"warnings": ["The joined cell has rearranged, moving an atom of Y in Y₅Ge₃ by 1.7 Å, and another search could end elsewhere."]}, "run_times": ["structure search with the learned potential PET-MAD and D3 (196 atoms): 714 s on 16 vCPUs (AMD EPYC).", "r²SCAN+rVV10 relaxation of a slab in our DFT code, 7 runs (64 to 196 atoms): 77 to 819 s each on 16 vCPUs (AMD EPYC).", "r²SCAN+rVV10 single point of a slab in our DFT code, 7 runs (64 to 196 atoms): 36 to 348 s each on 16 vCPUs (AMD EPYC)."]}